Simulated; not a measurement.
{"step": "CH3CH2C(O)CHCCHCHCH* → CH3CHC(O)CHCCHCHCH* + H*", "face": "Ru(0001)", "about": "Part of a network of reactions for the thermal atomic layer deposition of Ru on itself. The slab was cut from the crystal at rev-vdW-DF2's lattice (a = 2.711, c = 4.276 Å), and is 6.4 Å thick, with its lowest 50% of atoms held. In rev-vdW-DF2's tests of this slab with Cl, CO and an adatom, a finer k-mesh than the energies' moved an energy of adsorption by up to 0.01 eV (0.5%), a wider cell (where the site was the same) by 0.01 eV (0.6%), and more held layers by 0.07 eV (3.3%), where the percentages are of those energies' mean size.", "method": "Plane-wave PAW DFT in our DFT code. rev-vdW-DF2 made the structures and vibrations, from starts that learned potentials proposed, and r²SCAN+rVV10, optB88-vdW and RPBE are single points on those structures. optB88-vdW is close kin to rev-vdW-DF2, so their agreement shows little, and RPBE has no dispersion, so it binds large fragments too weakly. A star marks what is adsorbed. Each fragment is alone in its cell on a clean face, where a film that grows is crowded and rough. Energies are electronic, with no zero-point energy unless they say so. The slab is Ru64, with its lowest 32 atoms held, in a cell of 1.02 nm² by 25 Å, with a dipole correction. Its k-mesh is 2×2 shifted for structures and 3×3 shifted for energies, which are extrapolated from a Gaussian smearing of 0.2 eV. Each energy had a search for lower electronic states. rev-vdW-DF2's also tested for a magnet, and the other methods have spin only where it found one. Wavenumbers are with the slab held still, so by the reduced mass the stretch of a bond to one of its atoms is too low, by up to about half where that atom is much the lighter. Reactants and products are each at their lowest found, and apart, from runs that aren't among those timed here. Atoms count as bonded within 1.22 times the sum of their covalent radii plus 0.1 Å, and hollows of different stacking aren't told apart.", "search": "The learned potential PET-MAD began 18 scans and 40 guesses with the bonds half made, and refined the lowest, which it also tried at 24 other places. Another learned potential climbed from 32 copies of the lowest tops. DFT tried 2 of the lowest paths, and a lower one may exist. Moves between sites and conformers are taken to be faster than the step. One calculator jumped between all these structures, which is the likely cause of any warning on its trajectory's energy.", "known_errors": ["Against 15 barriers of small molecules on Ru, Rh, Ir and NiAl, derived from measurements (three are those of functionals that match molecular beams, one of them RPBE), the mean absolute error was 0.41 eV (46% of the mean size) in rev-vdW-DF2, 0.50 (55%) in r²SCAN+rVV10, 0.35 (39%) in optB88-vdW and 0.16 (18%) in RPBE. On average rev-vdW-DF2 put the 7 from the gas 0.56 eV (77%) too low, the 5 splittings on the surface 0.29 eV (31%) too low and the 3 recombinations 0.28 eV (22%) too high. In rev-vdW-DF2, 29 differences between them of over 0.2 eV (0.87 on average) were 58% off, and 86% had the right sign. So rev-vdW-DF2 missed our pass mark (0.2 eV and 25%, with differences under 50% off and 85% right in sign). RPBE met it. Trends between faces are barely tested. No measured case had a halogen, a precursor or a large ligand, or was on Mo or a silicide.", "A random 162 steps were searched again on PET-MAD alone, about three times as hard and from another seed. In rev-vdW-DF2 its top was over 0.1 eV lower (about 14% of a typical barrier) in 24, and that much higher in 11. Only 10 of the lower ones were converged saddles that lead to the products, and those were at most 0.5 eV lower.", "As a test of the program alone, VASP made r²SCAN+rVV10 single points on the same structures for 1099 steps of smaller fragments without spin. Its barriers differed from our DFT code's by a mean 0.004 eV (0.6% of their mean size), and by at most 0.03."], "outcome": "The top is a saddle that was converged on DFT's forces, with a negative curvature along its mode. DFT relaxations from its two sides gave the structures before and after it. Those could stop at 0.05 eV/Å, so either may be a shelf and no true minimum.", "top_above_the_reactants_eV": {"rev-vdW-DF2": 0.18, "r²SCAN+rVV10": 0.16, "optB88-vdW": 0.27, "RPBE": 0.38, "range": "0.22 eV, 89% of their mean size (0.11 eV without RPBE)"}, "reaction_energy_eV": {"rev-vdW-DF2": -0.59, "r²SCAN+rVV10": -0.67, "optB88-vdW": -0.51, "RPBE": -0.31, "range": "0.36 eV, 69% of their mean size (0.16 eV without RPBE)", "signs": "agree"}, "rates": {"about": "By transition-state theory, at kT/h over the highest in free energy of the top and the two sides, with no tunnelling, diffusion or count of equivalent paths. Where two fragments meet, a constant is per site, and is to be multiplied by both coverages. The adsorbate's atoms vibrate harmonically on a rigid slab, with imaginary modes and those under 50 cm⁻¹ raised to that, which understates the entropy of what is loosely bound.", "°C": [200, 300, 400], "forward": {"rev-vdW-DF2_zero_point_change_to_the_top_eV": -0.13, "rev-vdW-DF2_prefactor_over_the_top_at_300_°C_per_s": "2.0e+12", "log10_rate_constant_per_s": {"rev-vdW-DF2": [11.8, 11.9, 12.0], "r²SCAN+rVV10": [11.9, 12.0, 12.1], "optB88-vdW": [10.8, 11.1, 11.4], "RPBE": [9.6, 10.1, 10.5], "range": [2.3, 1.9, 1.6], "range_without_RPBE": [1.1, 0.9, 0.7]}}, "backward": {"rev-vdW-DF2_zero_point_change_to_the_top_eV": -0.01, "rev-vdW-DF2_prefactor_over_the_top_at_300_°C_per_s": "1.7e+13", "log10_rate_constant_per_s": {"rev-vdW-DF2": [5.1, 6.5, 7.6], "r²SCAN+rVV10": [4.3, 5.9, 7.1], "optB88-vdW": [5.0, 6.5, 7.6], "RPBE": [5.9, 7.2, 8.2], "range": [1.6, 1.3, 1.1], "range_without_RPBE": [0.8, 0.6, 0.5]}}}, "in_rev-vdW-DF2": {"apart": {"CH3CH2C(O)CHCCHCHCH*": "C to 3 Ru (×2); H to 1 Ru; C to 1 Ru (×3); O to 1 Ru", "CH3CHC(O)CHCCHCHCH*": "C to 3 Ru (×2); C to 1 Ru (×4); O to 1 Ru", "H*": "H to 3 Ru"}, "along_the_path": {"before": {"eV_against_the_top_on_the_structures_mesh": -0.2, "parting_C12–H14_Å": 1.14, "bonded": "C to 3 Ru (×2); H to 1 Ru; C to 1 Ru (×3); O to 1 Ru"}, "top": {"eV_against_the_top_on_the_structures_mesh": 0.0, "parting_C12–H14_Å": 1.47, "bonded": "C to 3 Ru (×2); C to 1 Ru (×4); O to 1 Ru; H to 1 Ru"}, "after": {"eV_against_the_top_on_the_structures_mesh": -0.6, "parting_C12–H14_Å": 2.36, "bonded": "C to 3 Ru (×2); C to 1 Ru (×4); O to 1 Ru; H to 3 Ru"}}, "at_the_top": {"bonds_to_the_slab_Å": {"C1–Ru(s)": [2.07, 2.12, 2.18], "C3–Ru(s)": [2.26], "C5–Ru(s)": [2.24], "C7–Ru(s)": [2.08, 2.29, 2.42], "C8–Ru(s)": [2.14], "O11–Ru(s)": [2.04], "C12–Ru(s)": [2.36], "H14–Ru(s)": [1.69]}, "own_bonds_Å": {"C1–H2": 1.15, "C1–C3": 1.45, "C3–C5": 1.46, "C5–C7": 1.45, "C7–C8": 1.45, "C8–C10": 1.47, "C10–O11": 1.32, "C10–C12": 1.48, "C12–C15": 1.52}, "bader_charge_e": -1.27, "bader_charges_e": {"C1": -0.42, "C3": -0.07, "C5": -0.1, "C7": -0.26, "C8": -0.13, "C10": 0.63, "O11": -1.05, "C12": -0.09, "C15": 0.04}, "work_function_eV": {"clean": 5.3, "with_it": 4.28}, "d_band_centre_of_the_bonded_atoms_when_clean_eV": -1.46, "largest_move_of_a_slab_atom_Å": 0.16, "wavenumbers_cm-1": "856i 82 105 131 189 211 217 272 296 331 333 373 400 416 422 477 483 507 544 612 629 647 698 767 801 837 841 951 955 998 1032 1043 1080 1098 1117 1127 1161 1260 1306 1310 1332 1346 1358 1416 1428 1792 2487 2923 2973 2990 3003 3005 3009 3039", "structure_Å": "C1 0.00 0.00 1.47; H2 0.07 1.03 1.98; C3 0.63 -1.11 2.15; H4 1.42 -0.97 2.89; C5 -0.17 -2.33 2.16; H6 0.03 -3.09 2.93; C7 -1.52 -2.12 1.66; C8 -2.69 -2.83 2.11; H9 -2.56 -3.72 2.75; C10 -4.02 -2.23 2.09; O11 -4.16 -0.92 2.04; C12 -5.21 -3.04 2.45; H13 -4.91 -4.01 2.87; H14 -6.14 -3.70 1.52; C15 -6.26 -2.32 3.28; H16 -5.86 -2.08 4.28; H17 -7.16 -2.94 3.39; H18 -6.55 -1.37 2.80; Ru(s) 1.39 -0.74 0.05; Ru(s) 0.01 1.65 0.04; Ru(s) -1.43 -0.70 0.14; Ru(s) 0.02 -3.09 0.07; Ru(s) -2.72 -3.11 -0.01; Ru(s) -4.09 -0.69 0.01; Ru(s) -5.44 -3.09 0.10"}}, "run_times": ["a search for a fragment's poses with the learned potential PET-MAD (82 atoms): 807 s on 16 vCPUs (AMD EPYC).", "a search for a step's saddles with the learned potential PET-MAD (82 atoms): 724 s on 16 vCPUs (AMD EPYC).", "rev-vdW-DF2 search for a saddle and its ends in our DFT code, with the learned potential PET-MAD choosing the steps (82 atoms): 600 s on 16 vCPUs (AMD EPYC).", "rev-vdW-DF2 relaxation of a slab in our DFT code (64 atoms): 29 s on 16 vCPUs (AMD EPYC).", "rev-vdW-DF2 single point on a slab in our DFT code, with a search for lower electronic states, 3 runs (64 to 82 atoms): 18 to 325 s each on 16 vCPUs (AMD EPYC).", "r²SCAN+rVV10 single point on a slab in our DFT code, with a search for lower electronic states, 2 runs (64 to 82 atoms): 115 to 208 s each on 16 vCPUs (AMD EPYC).", "optB88-vdW single point on a slab in our DFT code, with a search for lower electronic states, 2 runs (64 to 82 atoms): 35 to 65 s each on 16 vCPUs (AMD EPYC).", "RPBE single point on a slab in our DFT code, with a search for lower electronic states, 2 runs (64 to 82 atoms): 31 to 51 s each on 16 vCPUs (AMD EPYC).", "searches for saddles and their ends with a learned potential, and not DFT (82 atoms): 18 s on one shared H100.", "rev-vdW-DF2 force constants of an adsorbate by finite differences in our DFT code, 3 runs (82 atoms): 677 to 698 s each on 16 vCPUs (AMD EPYC)."]}